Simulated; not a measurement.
{"property": "how strain changes a hop's barrier", "host": "zinc-blende ZnSe", "formula": "ZnSe", "defect": "Al on a site of Zn paired with a vacancy of Zn", "symbol": "Al_Zn–v_Zn", "method": "Plane-wave PAW DFT, in a supercell of 256 sites with one k-point away from Γ, Gaussian smearing of 0.01 eV and no symmetry, at 0 K and without vibrations, dispersion or spin–orbit coupling. The starts are the lowest form and the highest saddle of the lowest path for long-range travel that a search with elastic bands had found in r²SCAN, without strain and with an older build. That path keeps the vacancy within 5.6 Å of the guest. r²SCAN relaxed the atoms to 0.005 eV/Å without strain, and to 0.01 at each strain of the series. The saddle, to twice those forces, came from a minimum-mode search that tested its curvature and order once but not its ends, and was mostly followed by relaxations across that mode and our own Newton steps along it. HSE06 and PBEsol each moved the atoms again, without strain. Each method has its own lattice and elastic constants, and its cutoff's middle is 450 eV in r²SCAN, 390 eV in HSE06 and 390 eV in PBEsol. Each relaxed cell was searched for lower electronic states. A strained one starts from the unstrained structure and magnetic order, so another form may come lower under strain. Dipoles come from the stress less the perfect supercell's, averaged over the defect's own symmetry. Charged formation energies have Kumagai and Oba's correction, with r²SCAN's static permittivity and its slope in the strain. Their dipoles take the band edge's own slope, in place of the program's estimated offset. A barrier is a plain difference of energies.", "known_error": "This kind missed its check against measurements. The main methods missed five measured migration volumes, all small, by 93% of their mean size on average. Only one was in a host with a gap, germanium, where r²SCAN has the right sign but over twice the size. No saddle's anisotropy was checked. A migration volume can depend on the supercell's size, mostly in oxides and Ge. In r²SCAN a larger supercell changed 13 of 77 migration volumes by over 10% and 0.5 Å³, with a median of 19% among those. Ten of them were among the 32 in oxides, and two among the five in Ge.", "definitions": "Strain and stress are positive in tension. The conventional cell's a lies along x and its b in the plane of x and y, and tensors are listed as xx, yy, zz, yz, xz and xy. The elastic dipole is minus the formation energy's slope in the strain, with the atoms' chemical potentials fixed. The relaxation volume is that energy's slope in the pressure, where 1 Å³ is 6.24 meV/GPa. It's the crystal's change of volume at a fixed number of sites. An atom's listed neighbours are only its nearest, and may leave out bonds that are over about a tenth longer. So these volumes and the series leave out the new site that a vacancy's atom may take elsewhere, which its formation volume and enthalpy would include. A charged defect's values depend on where its electrons go, and have the Fermi level tied to the valence band's top unless they name the conduction band. Where a strain splits either edge, dipoles and slopes take its mean. The barrier is the saddle's energy over the lowest form's, which needn't lie beside it, and leaves out the defect's formation. The migration dipole is the saddle's less the mean over the lowest form's orientations, and a positive migration volume means that pressure raises the barrier. Under biaxial strain the crystal is a film on the named plane with a free face, and under uniaxial stress a bar along the named direction with free sides, both by linear elasticity. Slopes are for the printed orientation under each equivalent plane or direction. The series takes at each sign the one that lowers the energy most, as if the defect could turn, and does so for the form and the saddle separately, so it gives the easiest copy of this hop, which needn't be enough for long-range travel. The barrier's slopes hold only while a strain splits the lowest form's orientations by less than kT.", "notes": ["This charge needn't be the stable one at a given Fermi level.", "The series has no value for the saddle at a biaxial strain of -2%, since the search left this saddle."], "host_crystal": {"space_group": "F-43m", "a_b_c_Å": {"r²SCAN": [5.667, 5.667, 5.667], "HSE06": [5.701, 5.701, 5.701], "PBEsol": [5.634, 5.634, 5.634]}, "volume_per_atom_Å3": {"r²SCAN": 22.74, "HSE06": 23.16, "PBEsol": 22.35}, "bulk_modulus_GPa": {"r²SCAN": 65, "HSE06": 62, "PBEsol": 65}, "elastic_constants_in_r²SCAN_GPa": {"C11": 90, "C12": 53, "C44": 41}, "band_gap_eV": {"r²SCAN": 1.88, "HSE06": 2.34, "PBEsol": 1.24}, "gap_under_pressure_meV_per_GPa": {"r²SCAN": 65.6, "HSE06": 72.1, "PBEsol": 60.9}}, "lowest_form": {"charge": -1, "net_spin_μB": 0, "structure_in_r²SCAN": {"point_group_within_0.04_Å": "m", "in_words": "One Al has 4 Se at 2.35 to 2.44 Å, and lies on a site of Zn, which in the perfect crystal has 4 neighbours at a mean 2.45 Å. A site of Zn, which in the perfect crystal has 4 neighbours at a mean 2.45 Å, is empty, with 4 Se at 2.30 to 2.38 Å from its middle.", "nearest_atoms_Å": ["Al 1.40 -1.40 -0.03", "Se -0.08 2.74 1.35", "Se -2.73 2.73 -1.30", "Se -2.74 0.08 1.35", "Se 0.00 0.00 -1.29", "Se 2.81 -0.04 1.42", "Se 0.04 -2.81 1.42", "Se 2.84 -2.84 -1.37"]}, "Bader_charges_and_volumes_in_r²SCAN": "Al +2.24 e and 6.3 Å³; the perfect host's Se -0.84 e and 30.9 Å³; the perfect host's Zn +0.84 e and 14.6 Å³", "elastic_dipole_eV": {"r²SCAN": [-4.8, -4.8, -5.1, 0.0, 0.0, -0.3], "HSE06": [-4.5, -4.5, -4.9, 0.0, 0.0, -0.3], "PBEsol": [-5.8, -5.8, -6.1, 0.0, 0.0, -0.2]}, "relaxation_volume_Å3": {"r²SCAN": -12.0, "HSE06": -11.9, "PBEsol": -14.6}, "relaxation_volume_with_the_Fermi_level_at_the_conduction_band_Å3": {"r²SCAN": -22.5, "HSE06": -23.5, "PBEsol": -24.3}}, "saddle": {"charge": -1, "net_spin_μB": 0, "structure_in_r²SCAN": {"point_group_within_0.04_Å": "m", "in_words": "One Al lies between the sites, with 1 Se at 2.31 Å and 2 Se at 2.57 Å. A site of Zn, which in the perfect crystal has 4 neighbours at a mean 2.45 Å, is empty, with 3 Se at 2.28 to 2.35 Å and 1 Se at 2.71 Å from its middle. A site of Zn, which in the perfect crystal has 4 neighbours at a mean 2.45 Å, is empty, with 4 Se at 2.30 to 2.43 Å from its middle.", "nearest_atoms_Å": ["Al 0.11 -0.11 0.45", "Se 2.67 -2.67 -1.56", "Se -2.80 2.80 -1.56", "Se -0.04 2.64 1.16", "Se -0.18 0.18 -1.83", "Se -2.64 0.04 1.16", "Se 2.56 0.09 1.19", "Se -0.09 -2.56 1.19"]}, "Bader_charges_and_volumes_in_r²SCAN": "Al +2.16 e and 7.1 Å³", "elastic_dipole_eV": {"r²SCAN": [-9.1, -9.1, -3.1, 0.1, -0.1, 0.8], "HSE06": [-9.4, -9.4, -3.1, 0.1, -0.1, 0.7], "PBEsol": [-9.3, -9.3, -4.5, 0.1, -0.1, 0.8]}, "relaxation_volume_Å3": {"r²SCAN": -17.5, "HSE06": -18.8, "PBEsol": -19.0}, "relaxation_volume_with_the_Fermi_level_at_the_conduction_band_Å3": {"r²SCAN": -28.0, "HSE06": -30.3, "PBEsol": -28.7}}, "hop": {"largest_moves_between_its_ends": "Al by (-2.8, 2.8, 0.0) Å", "barrier_eV": {"r²SCAN": 1.52, "HSE06": 1.55, "PBEsol": 1.32}, "migration_dipole_eV": {"r²SCAN": [-4.2, -4.2, 1.7, 0.1, -0.1, 0.8], "HSE06": [-4.7, -4.7, 1.5, 0.1, -0.1, 0.7], "PBEsol": [-3.4, -3.4, 1.4, 0.1, -0.1, 0.8]}, "migration_volume_Å3": {"r²SCAN": -5.5, "HSE06": -6.8, "PBEsol": -4.4}, "slopes_of_the_barrier": {"meV_per_%_of_biaxial_strain": {"(0 0 1)": {"r²SCAN": 105, "HSE06": 112, "PBEsol": 85}, "(0 1 0), (1 0 0)": {"r²SCAN": -25, "HSE06": -22, "PBEsol": -21}}, "meV_per_%_of_strain_under_uniaxial_stress": {"[1 1 0]": {"r²SCAN": 45, "HSE06": 49, "PBEsol": 35}, "[1 -1 0]": {"r²SCAN": 62, "HSE06": 63, "PBEsol": 51}, "[1 0 -1], [0 1 1]": {"r²SCAN": -13, "HSE06": -12, "PBEsol": -11}, "[0 1 -1], [1 0 1]": {"r²SCAN": -12, "HSE06": -10, "PBEsol": -10}}}, "classical_rates_with_an_assumed_prefactor_of_1e13_per_s": {"at_400_°C": {"log10_of_hops_per_s": {"r²SCAN": 1.6, "HSE06": 1.4, "PBEsol": 3.1}, "factor_at_1_GPa_of_pressure": {"r²SCAN": 1.8, "HSE06": 2.1, "PBEsol": 1.6}, "range_of_the_methods_in_decades": 1.7}}}, "agreement_of_the_methods": "Each of the defect's volumes and slopes has 3 methods. Of the 11 that aren't close to zero, they agree on every sign, and their range is a median 17% of the largest size.", "series_in_r²SCAN": {"hydrostatic_pressure": {"volume_change_%": [-1.5, 0.0, 1.5], "pressure_GPa": [1.01, 0.0, -0.94], "lowest_form": {"mean_distance_from_Al_to_its_4_nearest_Se_Å": [2.406, 2.415, 2.424], "mean_distance_from_an_empty_site_of_Zn_to_its_neighbours_Å": [2.28, 2.318, 2.355]}, "saddle": {"mean_distance_from_Al_to_its_3_nearest_Se_Å": [2.446, 2.483, 2.543], "mean_distance_from_an_empty_site_of_Zn_to_its_neighbours_Å": [2.357, 2.38, 2.402]}, "barrier_eV": [1.486, 1.518, 1.554]}, "biaxial_strain_on_(0 0 1)_unless_another_is_named": {"strain_%": [-2.0, -1.0, 0.0, 1.0, 2.0], "stress_GPa": [-1.73, -0.84, 0.0, 0.78, 1.52], "volume_change_per_unit_strain": 0.83, "lowest_form": {"plane": ["(0 1 0)", "(0 1 0)", null, "(0 0 1)", "(0 0 1)"], "mean_distance_from_Al_to_its_4_nearest_Se_Å": [2.405, 2.41, 2.415, 2.419, 2.423], "mean_distance_from_an_empty_site_of_Zn_to_its_neighbours_Å": [2.281, 2.298, 2.318, 2.34, 2.362]}, "saddle": {"plane": [null, "(0 0 1)", null, "(0 1 0)", "(0 1 0)"], "mean_distance_from_Al_to_its_3_nearest_Se_Å": [null, 2.529, 2.483, 2.563, 2.574], "mean_distance_from_an_empty_site_of_Zn_to_its_neighbours_Å": [null, 2.365, 2.38, 2.391, 2.409]}, "barrier_eV": [null, 1.407, 1.518, 1.492, 1.456]}, "uniaxial_stress_along_[1 1 0]_unless_another_is_named": {"strain_%": [-1.0, 0.0, 1.0], "stress_GPa": [-0.83, 0.0, 0.8], "volume_change_per_unit_strain": 0.42, "lowest_form": {"direction": ["[1 0 -1]", null, "[1 -1 0]"], "mean_distance_from_Al_to_its_4_nearest_Se_Å": [2.412, 2.415, 2.416], "mean_distance_from_an_empty_site_of_Zn_to_its_neighbours_Å": [2.307, 2.318, 2.33]}, "saddle": {"direction": ["[1 -1 0]", null, "[1 0 -1]"], "mean_distance_from_Al_to_its_3_nearest_Se_Å": [2.455, 2.483, 2.516], "mean_distance_from_an_empty_site_of_Zn_to_its_neighbours_Å": [2.373, 2.38, 2.385]}, "barrier_eV": [1.459, 1.518, 1.508]}}, "run_times": ["r²SCAN relaxation and search for lower states of the perfect supercell, in the DFT code (256 atoms): 343 s on 32 vCPUs (Intel Xeon).", "r²SCAN relaxation and search for lower states, in the DFT code (255 atoms): 634 s on 32 vCPUs (AMD EPYC 9755).", "r²SCAN relaxations and searches for lower states under strain of the perfect supercell, in the DFT code, 5 runs (256 atoms): 743 to 1,732 s each on 32 vCPUs (AMD EPYC 9755, Intel Xeon 6975P-C).", "r²SCAN relaxations and searches for lower states under strain, in the DFT code (255 atoms): 4,828 s on 32 vCPUs (AMD EPYC 9755).", "r²SCAN saddle search and search for lower states, in the DFT code (255 atoms): 3,258 s on 32 vCPUs (AMD EPYC 9755).", "r²SCAN saddle searches and searches for lower states under strain, in the DFT code (255 atoms): 16,834 s on 32 vCPUs (AMD EPYC 9755).", "HSE06 relaxation and search for lower states of the perfect supercell, in the DFT code (256 atoms): 89 s on one H100.", "HSE06 relaxation and search for lower states, in the DFT code (255 atoms): 100 s on one H100.", "HSE06 saddle search and search for lower states, in the DFT code (255 atoms): 133 s on one H100.", "PBEsol relaxation and search for lower states of the perfect supercell, in the DFT code (256 atoms): 365 s on 32 vCPUs (AMD EPYC 9755).", "PBEsol relaxation and search for lower states, in the DFT code (255 atoms): 434 s on 32 vCPUs (AMD EPYC 9755).", "PBEsol saddle search and search for lower states, in the DFT code (255 atoms): 2,680 s on 32 vCPUs (AMD EPYC 9755)."]}